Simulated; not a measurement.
{"formula": "CaPdF4", "space_group": "I4/mcm", "property": "surface energy and band edges", "of": {"face": "(1 0 0)", "termination": "2 F, with CaPd at 0.98 Å beneath it as cut"}, "method": {"name": "r²SCAN on a slab, with HSE06 for the band edges that are marked so", "program": "dft", "known_error": "In our tests on ten faces, ionisation energies were on average 0.4 eV off in HSE06 and 0.8 in r²SCAN, and up to 1.1 and 1.7 too low (MgO), and seven faces' affinities 0.3 and 0.4 eV off on average, and up to 0.9 and 1.2; the surface energy is untested."}, "notes": ["The cut breaks 13.7 Ca–F (2.36 Å) bonds per nm², for the two new faces together.", "The slab is bare and stoichiometric. A learned potential (PET-OMat) chose its cut and starting positions, from which r²SCAN relaxed it, with its middle held. A reconstruction may have been missed.", "The remaining notes are on the crystal's structure and ground state.", "In our tests on compounds of Rh, Ir, Pd, Pt or Au with oxygen or a halogen, the gap in r²SCAN was typically 30 to 50% narrower than HSE06's, which may itself be too wide."], "caution": "The crystal's structure or ground state is in some doubt; see the notes after the results.", "values": {"surface_energy_J_per_m2": 0.48, "ionisation_energy_eV": 6.94, "electron_affinity_eV": 5.46, "ionisation_energy_hse06_eV": 8.11, "electron_affinity_hse06_eV": 4.68, "gap_at_face_eV": 1.48, "tensile_surface_stress_averaged_over_directions_N_per_m": 0.4, "outer_atoms_move_out_from_slab_middle_A": {"F": -0.04}}, "structure": {"cell": {"a": 5.529, "c": 10.53}, "sites": [["Ca", "4a", 0, 0, 0.25], ["Pd", "4d", 0, 0.5, 0], ["F", "16l", 0.1766, 0.6766, 0.136]], "relaxed_in": "r²SCAN", "starting_structure": "a calculated one from the Materials Project", "slab": {"atoms": 72, "thickness_A": 16.6, "surface_cell": {"a": 5.53, "b": 10.53, "gamma": 90.0}}}, "ground_state": {"method": "r²SCAN", "program": "dft", "energy_above_hull_meV_per_atom": 8, "magnetic_order": "none"}, "notes_on_the_results": {"notes": ["The remaining notes are on the crystal's structure and ground state.", "Learned potentials relaxed some other structures of this formula and put them higher, and DFT didn't calculate them, so one may still be lower."]}, "run_times": {"this_property": ["The learned potential PET-OMat, first guess at the structure, which DFT may not use (12 atoms): 12 s on 4 vCPUs (Intel Xeon).", "The learned potential PET-OMat, screening and relaxations of candidate slabs, 3 runs (at most 128 atoms): from 93 s (1 face) to 8.9 min (12 faces) on 16 vCPUs, summing to 12 min.", "r²SCAN relaxation in a fixed cell, 7 runs (cell with vacuum): from 10 s (36 atoms, 9 k-points, 3 steps) to 43 s (72 atoms, 12 k-points, 5 steps) on 16 vCPUs (AMD EPYC), summing to 3.3 min.", "r²SCAN relaxation in a fixed cell (24 atoms, 9 k-points, cell with vacuum, 4 steps): 24 s on 4 vCPUs (AMD EPYC).", "r²SCAN single point, 8 runs: from 12 s (12 atoms, 72 k-points) to 53 s (48 atoms, 6 k-points, cell with vacuum) on 4 vCPUs (AMD EPYC), summing to 3.9 min.", "r²SCAN single point, 7 runs (cell with vacuum): from 14 s (48 atoms, 9 k-points) to 46 s (72 atoms, 20 k-points) on 16 vCPUs (AMD EPYC), summing to 3.2 min.", "r²SCAN single point with band energies, 4 runs (cell with vacuum): from 26 s (36 atoms, 16 k-points, bands at 17 k-points) to 71 s (72 atoms, 20 k-points, bands at 16 k-points) on 16 vCPUs (AMD EPYC), summing to 3.9 min.", "r²SCAN single point with band energies, 2 runs (12 atoms, bands at 1 k-point): 8 s (75 k-points) and 9 s (5×5×5 k-mesh) on 4 vCPUs (AMD EPYC).", "HSE06 single point with band energies (12 atoms, 5×5×5 k-mesh, bands at 2 k-points): 29 s on 16 vCPUs (AMD EPYC).", "HSE06 single point, 4 runs (cell with vacuum): from 93 s (24 atoms, 9 k-points) to 46 min (48 atoms, 9 k-points) on 16 vCPUs, summing to 91 min.", "Together these used 31 vCPU-hours.", "These runs were for 4 cuts of its faces together."]}}